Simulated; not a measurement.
{"formula": "YAuTe2", "space_group": "Imm2", "property": "band gap", "method": {"name": "HSE06, without phonons or spin–orbit coupling, but for the values that name the coupling", "program": "dft", "known_error": "In our tests HSE06 closed several narrow gaps, of up to 0.3 eV, and an optical one of 0.75 eV. A zero can also be false where the real crystal has a lower symmetry."}, "notes": ["The calculation keeps the crystal's symmetry, so it could miss a gap that needs orbitals or charges to order, or atoms to pair."], "caution": "The crystal's structure or ground state is in some doubt; see the notes after the results.", "values": {"band_gap_eV": 0.0, "band_gap_with_spin_orbit_eV": 0.0}, "structure": {"cell": {"a": 3.985, "b": 4.034, "c": 14.533}, "sites": [["Y", "2a", 0, 0, 0], ["Au", "2b", 0, 0.5, 0.1656], ["Te", "2a", 0, 0, 0.415], ["Te", "2b", 0, 0.5, 0.6704]], "relaxed_in": "r²SCAN+rVV10", "starting_structure": "a calculated one from the Alexandria database"}, "ground_state": {"method": "r²SCAN+rVV10", "program": "dft", "energy_above_hull_meV_per_atom": 121, "band_gap_eV": 0.0, "band_gap_with_spin_orbit_eV": 0.0, "magnetic_order": "none"}, "notes_on_the_results": {"notes": ["When HSE06 is made self-consistent with spin–orbit coupling, there is still no gap.", "The remaining notes are on the crystal's structure and ground state.", "Another structure of this formula, one from Alexandria in space group Cm, lies 78 meV per atom below the crystal."]}, "run_times": {"this_property": ["HSE06 single point with band energies (4 atoms, 147 k-points, bands at 10 k-points): 38 s on 16 vCPUs (Intel Xeon).", "r²SCAN+SOC single point with band energies (4 atoms, 243 k-points, with a search for the band edges over many further k-points): 22 s on 16 vCPUs (Intel Xeon).", "HSE06+SOC single point with band energies (4 atoms, 147 k-points, bands at 3 k-points): 3.1 min on 16 vCPUs (Intel Xeon).", "r²SCAN single point, 2 runs (4 atoms): 6 s (72 k-points) and 38 s (1,944 k-points) on 4 vCPUs (Intel Xeon).", "r²SCAN single point with band energies (4 atoms, 392 k-points, bands at 296 k-points): 29 s on 4 vCPUs (Intel Xeon).", "Together these used 70 vCPU-minutes."]}}